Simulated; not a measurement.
{"formula": "CuI", "space_group": "F-43m", "property": "the volume at which its energy is least, and the bulk modulus", "method": {"name": "AFQMC on the volume, starting from the crystal as relaxed in r²SCAN+rVV10", "program": "Our DFT code; VASP 6.6.1", "by_quantity": ["bulk modulus: AFQMC, under hydrostatic pressure; in a supercell of 8 atoms, carried to the infinite crystal by the RPA", "volume: AFQMC; in a supercell of 8 atoms, carried to the infinite crystal by the RPA"], "in_general": "Auxiliary-field quantum Monte Carlo (AFQMC), without a constraint, in a supercell of up to 168 electrons, carried to the infinite crystal by Hartree–Fock and the random-phase approximation (RPA). It takes three volumes, without vibrations. For twelve simple crystals its volumes lay 0.9% above the measurements in Goldzak et al. (2022) on average, and r²SCAN's 1.2%. Its bulk moduli missed by 2% (at most 8%), and r²SCAN's by 3%. Our DFT code does the random walk, with harder atomic datasets than a ground state's, at their own cutoff. VASP gives Hartree–Fock and the RPA. Our own scripts choose the supercells, extrapolate in the basis and the k-mesh, and add the parts.", "caveats": ["Our DFT code calculated the energy by auxiliary-field quantum Monte Carlo (AFQMC) at 24.19, 26.74 and 29.55 Å³ per atom, in a supercell of 8 atoms at one k-point, with a basis made from PBEsol's orbitals. VASP carried it to the infinite crystal by the random-phase approximation (RPA) on Hartree–Fock orbitals.", "The errors are judged from the walk's noise, and from our tests on other crystals against measurements and in larger supercells."]}, "notes": ["Our DFT code calculated the energy by auxiliary-field quantum Monte Carlo (AFQMC) at 24.19, 26.74 and 29.55 Å³ per atom, in a supercell of 8 atoms at one k-point, with a basis made from PBEsol's orbitals. VASP carried it to the infinite crystal by the random-phase approximation (RPA) on Hartree–Fock orbitals.", "The errors are judged from the walk's noise, and from our tests on other crystals against measurements and in larger supercells. The curve's shape is r²SCAN+rVV10's: the volume takes only its slope from AFQMC, and the bulk modulus its curvature too."], "values": {"volume_by_AFQMC_in_Å³_per_atom": 27.6, "correction_by_AFQMC_to_the_volume_in_%": 3.2, "bulk_modulus_by_AFQMC_in_GPa": 38}, "structure": {"cell": {"a": 5.981}, "sites": [["Cu", "4a", 0, 0, 0], ["I", "4c", 0.25, 0.25, 0.25]], "relaxed_in": "r²SCAN+rVV10", "starting_structure": "a measured one from the Crystallography Open Database"}, "notes_on_the_results": {"notes": ["Volume by AFQMC: 27.60 ± 0.59 Å³ per atom, with the atoms at rest, which is 3.2% larger than r²SCAN+rVV10's 26.74. That makes a = 6.045 ± 0.043 Å.", "Bulk modulus by AFQMC: 38 ± 6 GPa, at that volume. On the same path r²SCAN+rVV10 gives 47 GPa, at its own volume.", "From the smallest volume to the largest, AFQMC's energy changes by −56 meV per atom, and r²SCAN+rVV10's by −7. Of AFQMC's, Hartree–Fock gives −395, the RPA's correlation 273 and the walk 66.", "Found in the same way, and set against r²SCAN+rVV10's, the volume with Hartree–Fock alone is far over 5% larger, and with the RPA on Hartree–Fock orbitals it is over 5% larger."], "on_the_method": {"uncertainty_of_the_calculation": {"bulk modulus": "6.0 GPa", "volume": "0.59 Å³ per atom"}}}, "run_times": {"this_calculation": ["Our DFT code, PBEsol ground state (2 atoms, 80 k-points): 2 s on 4 vCPUs (Intel Xeon).", "Our DFT code, r²SCAN+rVV10 relaxation in a fixed cell, 3 runs (2 atoms, 9×9×9 k-mesh, 1 step): 4 to 5 s each on 4 vCPUs (Intel Xeon), summing to 13 s.", "Our DFT code, free-projection AFQMC energy with its PBEsol orbitals, 3 runs (8 atoms, 1 k-point, 72 correlated electrons, 234 orbitals): from 12 min (statistical error of 2.4 meV per atom) to 16 min (statistical error of 2.9 meV per atom) on 32 vCPUs (Intel Xeon), summing to 41 min."]}}